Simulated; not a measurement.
{"formula": "Cs2Cd3Te4", "space_group": "Ibam", "property": "relaxed structure and ground state", "method": {"name": "optB86b-vdW", "program": "VASP 6.6.1", "in_general": "The crystal is relaxed with density functional theory in VASP, a plane-wave PAW code, using optB86b-vdW, a nonlocal van der Waals functional, with spin. DFT starts from a learned potential's guess (PET-MAD or PET-OMat) where that lies near the starting structure, and from the starting structure too where the guess goes far. A few collinear magnetic orders are tried wherever a moment survives, and the relaxation keeps the starting symmetry unless such an order lowers it. All this is at 0 K, for perfectly ordered crystals, without zero-point energy, spin–orbit coupling or a Hubbard U. VASP gives the energies, forces and stresses, and our own optimiser moves the atoms and the cell, with the stress corrected for the finite cutoff.", "caveats": ["Spin–orbit coupling, which is left out, may narrow this gap. In our tests on 257 tellurides, pooled over methods from PBE and r²SCAN to hybrids and G₀W₀, it took 0.2 eV off the gap in the median, and up to 0.6."]}, "values": {"volume_Å3_per_atom": 37.89, "density_g_per_cm3": 5.42, "formation_energy_eV_per_atom": -0.722, "band_gap_eV": 1.57, "least_direct_gap_eV": 1.57, "magnetic_order": "none"}, "structure": {"cell": {"a": 6.723, "b": 13.17, "c": 15.406}, "sites": [["Cs", "8j", 0.2313, 0.3772, 0], ["Cd", "4a", 0, 0, 0.25], ["Cd", "8g", 0, 0.2719, 0.25], ["Te", "16k", 0.2269, 0.8701, 0.3611]], "relaxed_in": "optB86b-vdW", "starting_structure": "a measured one from the Crystallography Open Database", "before_relaxation": {"space_group": "Ibam", "cell": {"a": 6.667, "b": 13.01, "c": 15.39}, "sites": [["Cs", "8j", 0.2312, 0.378, 0], ["Cd", "4a", 0, 0, 0.25], ["Cd", "8g", 0, 0.2719, 0.25], ["Te", "16k", 0.2264, 0.8697, 0.3593]]}}, "measured": ["Measured at an unlisted temperature: a = 6.667 Å, b = 13.010 Å and c = 15.390 Å (Narducci and Ibers, Journal of Alloys and Compounds 306, 170, 2000; COD 1521662). The relaxed volume is 2.2% larger. In the measured cell, the relaxed fractional coordinates put every atom within 0.03 Å of its measured place."], "notes_on_the_results": {"notes": ["Relaxed Cs₂Cd₃Te₄: space group Ibam, 18 atoms in the primitive cell, 37.89 Å³ per atom, 5.42 g/cm³", "Neighbours: Cs has 8 Te at 3.90 to 4.01 Å [CsTe₈ cube]. Cd1 has 4 Te at 2.86 Å [CdTe₄ tetrahedron, angles 106 to 116°]. Cd2 has 4 Te (2 at 2.82 and 2 at 2.96 Å) and 2 Cd at 3.41 Å [CdTe₄ tetrahedron, angles 102 to 125°]. Te has 3 Cd (1 at 2.82, 1 at 2.86 and 1 at 2.96 Å) and 4 Cs at 3.90 to 4.01 Å.", "Formation energy: −0.722 eV per atom, from bcc Cs (space group Im-3m), hcp Cd (space group P6_3/mmc) and trigonal Te (space group P3_121).", "Magnetism: no moments survive from a start with parallel spins.", "Band gap (optB86b-vdW): 1.57 eV, direct, at Γ. Spin–orbit coupling, which is left out, may narrow this gap. In our tests on 257 tellurides, pooled over methods from PBE and r²SCAN to hybrids and G₀W₀, it took 0.2 eV off the gap in the median, and up to 0.6."]}, "run_times": {"this_calculation": ["VASP, optB86b-vdW single point (18 atoms, 16 k-points, spin-polarised, light settings): 2.6 min on 32 vCPUs (AMD EPYC).", "The learned potential PET-OMat, finite-difference Hessian to precondition DFT's relaxation, 2 runs (18 atoms): 8 s each on 4 vCPUs (Intel Xeon).", "VASP, optB86b-vdW relaxation, 2 runs (18 atoms, 3 steps): 3.5 min (16 k-points) and 4.9 min (45 k-points) on 32 vCPUs.", "VASP, optB86b-vdW single point with band energies (18 atoms, 24 k-points, bands at 33 k-points): 3.1 min on 32 vCPUs (Intel Xeon).", "Together these used 7.5 vCPU-hours."]}}